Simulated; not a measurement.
{"formula": "K2Mn3Te4", "space_group": "Ibam", "property": "refractive index and optical absorption", "method": {"name": "r²SCAN+rVV10 by independent particles, moved to HSE06's gap, without excitons, local fields, phonons or spin–orbit coupling", "program": "dft", "known_error": "We have no test on magnets, and in our tests on 54 other crystals with direct gaps over 1.2 eV, it missed the refractive index measured below the gap by 3% on average."}, "notes": ["In a magnet one shift for all transitions is crude, and those within an ion's own shell, which colour many such crystals, are missing. If p, d or f levels of Te form a band edge, spin–orbit coupling mixes them, which can brighten a weak or forbidden transition, though not one that parity forbids, and can shrink the spread between polarisations.", "Spin–orbit coupling, which is left out, narrows the band gap by an estimated 0.09 eV, and may move the onsets by as much.", "The onsets share the error of HSE06's gap. In our tests on eight chalcogenides of divalent manganese, HSE06 missed the measured gap by 0.3 eV on average, and was about 1 eV too narrow in the one oxide.", "Coordinates of k are in the reciprocal axes of the conventional cell.", "The remaining notes are on the crystal's structure and ground state.", "Without a U, the gap in r²SCAN+rVV10 of a compound with moments on an open d shell can be several times too narrow.", "r²SCAN+rVV10 can choose the wrong magnetic order, or give one to a crystal that really has none."], "values": {"refractive_index_at_long_wavelengths": 2.38, "electronic_permittivity": 5.68, "refractive_index_at_589_nm": 2.59, "refractive_index_at_589_nm_by_polarisation": {"along a": 2.58, "along b": 2.59, "along c": 2.59}, "birefringence_at_long_wavelengths": 0.003, "birefringence_at_589_nm": 0.006, "abbe_number": null, "onset_of_direct_absorption_at_1_per_μm_eV": 2.77, "onset_above_band_gap_eV": 0.14, "onset_of_direct_absorption_at_10_per_μm_eV": 3.17, "direct_absorption_at_589_nm_per_μm": 0, "efficiency_of_an_ideal_solar_cell_0.5_μm_thick_by_direct_absorption_percent": 7.6}, "structure": {"cell": {"a": 6.219, "b": 12.348, "c": 14.727}, "sites": [["K", "8j", 0.2433, 0.3737, 0], ["Mn", "4a", 0, 0, 0.25], ["Mn", "8g", 0, 0.2544, 0.25], ["Te", "16k", 0.2408, 0.1273, 0.1397]], "relaxed_in": "r²SCAN+rVV10", "starting_structure": "a guess, made by putting other elements into another crystal's structure, and relaxing or resizing it with learned potentials"}, "ground_state": {"method": "r²SCAN+rVV10", "program": "dft", "energy_above_hull_meV_per_atom": 0, "magnetic_order": "antiferromagnetic"}, "notes_on_the_results": {"notes": ["Every transition is moved up by 0.79 eV, which makes the least direct gap 2.69 eV, as in HSE06. The band gap in HSE06 is 2.63 eV, and without phonons nothing is absorbed between the two.", "The transition across r²SCAN+rVV10's least direct gap, at a point near k = (0, 0.13, 0), is weak: its Kane energy 2|p|²/m is 0.07 eV, as a mean over polarisations (0.20 along a, 0.00 along b and 0.00 along c). The first transition at that point whose mean Kane energy is 1 eV or more lies 1.09 eV higher.", "Some polarisation reaches 1 per μm at 2.73 eV, and at 2.81 eV all of them do, a spread of 0.09 eV. By axis, it is first reached at 2.73 eV along a, 2.73 eV along b and 2.81 eV along c.", "Up to 10 eV, the mean ε₂, smoothed by 0.1 eV, has peaks of 6.5 at 3.9 eV and 7.5 at 7.0 eV.", "The mean index rises by 0.2156 from 656 to 486 nm, for an Abbe number of 7.4, which doesn't count, since the crystal absorbs at or near those wavelengths.", "Sunlight (AM1.5G) offers 4.7 mA/cm² above the band gap of 2.63 eV, of which a film 500 nm thick on a mirror, with no reflection at its front, absorbs 3.5 by direct transitions. With only the radiative loss of a perfect absorber with that gap, a film's efficiency would be 7.6%."]}, "run_times": {"this_property": ["HSE06 single point with band energies (18 atoms, 24 k-points, bands at 7 k-points, spin-polarised): 2.5 min on 32 vCPUs (Intel Xeon).", "r²SCAN+rVV10 single point with independent-particle optics (18 atoms, 81 k-points, 255 bands, k·p interpolation between the k-points, spin-polarised): 3.6 min on 16 vCPUs (Intel Xeon).", "r²SCAN+rVV10 single point with independent-particle optics (18 atoms, 81 k-points, 1 k-point for the optics, 65 empty bands, spin-polarised): 2.2 min on 16 vCPUs (Intel Xeon).", "Together these used 2.9 vCPU-hours."]}}